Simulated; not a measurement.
{"formula": "PtVTe4", "space_group": "C2/m", "property": "one free layer's structure and bands, and the energy to peel it off the crystal", "method": {"name": "r²SCAN+rVV10", "program": "dft", "known_error": "Layers with moments or a Hubbard U are all but untested against measurement, and in our tests of r²SCAN+rVV10 on others its exfoliation energies lay within the wide scatter of measurements for three crystals and 35% under the one measurement for a fourth, and of gapless layers only graphene has been compared, whose work function it put 0.3 eV too low."}, "notes": ["Energies are for each Å² that the layer has in the crystal.", "The layer's values leave out spin–orbit coupling.", "The free layer keeps the order of spins that it has within the crystal, and no other was tried.", "r²SCAN can give a metal moments that the real one lacks, so the layer's may be false, and so may the bands that it has with them.", "The shortest contact between the crystal's layers is Te–Te.", "The layer was relaxed with about 14 Å of vacuum between its images, keeping its symmetry, and wasn't tested for distortions or unstable vibrations. Its cell is converged to about 0.3% by its stress, with any steps made between relaxations in fixed cells.", "The space group and the ground state are the bulk crystal's, as are the sizes of the errors in the later notes, though their warnings about the method hold for the layer too.", "The remaining notes are on the crystal's structure and ground state.", "r²SCAN+rVV10 can give a metal moments that are too large, or that the real one lacks, and can choose the wrong order."], "caution": "Some of these results are doubtful; see the notes after them.", "structure": {"free_layer": {"layer_group_in_its_standard_setting": "p2/m11", "cell": {"a": 3.756, "b": 6.607, "gamma": 90.0}, "columns": ["element", "x", "y", "height_Å", "moment_within_its_sphere_μB"], "atoms": [["Pt", 0.0, 0.0, 0.0, 0.06], ["V", 0.5, 0.5, 0.0, 1.78], ["Te", 0.0, 0.6725, -1.623, -0.1], ["Te", 0.5, 0.1613, -1.58, -0.04], ["Te", 0.5, 0.8387, 1.58, -0.04], ["Te", 0.0, 0.3275, 1.623, -0.1]], "relaxed_in": "r²SCAN+rVV10"}, "bulk_crystal": {"cell": {"a": 12.818, "b": 3.802, "c": 6.731, "beta": 100.17}, "sites": [["Pt", "2a", 0, 0, 0], ["V", "2d", 0, 0.5, 0.5], ["Te", "4i", 0.1251, 0, 0.3677], ["Te", "4i", 0.3783, 0, 0.1214]], "relaxed_in": "r²SCAN+rVV10", "starting_structure": "a calculated one from the Alexandria database"}}, "values": {"exfoliation_energy_meV_per_Å2": 24.3, "exfoliation_energy_meV_per_atom": 104, "exfoliation_energy_from_a_better_stacking_meV_per_Å2": 25.5, "layer_band_gap_eV": 0.0, "layer_states_at_fermi_level_per_eV_per_atom": 0.33, "layer_work_function_eV": 5.07, "layer_magnetic_order": "ferromagnetic", "layer_net_moment_μB_per_formula_unit": 1.65, "layer_thickness_between_outermost_nuclei_Å": 3.25, "layer_strain_when_freed_percent": {"least": -1.8, "greatest": -1.2}, "layer_spacing_in_the_crystal_Å": 6.31, "shortest_contact_between_layers_Å": 3.88}, "ground_state": {"method": "r²SCAN+rVV10", "program": "dft", "energy_above_hull_meV_per_atom": 101, "magnetic_order": "ferromagnetic", "kind_of_order_is_decided_in_this_method": false}, "notes_on_the_results": {"notes": ["By an estimate from runs of rigid layers, the crystal would gain 1.2 meV/Å² by sliding its layers to another stacking.", "The remaining notes are on the crystal's structure and ground state.", "The magnetic order is undecided, since the lowest states are too close to rank with confidence."]}, "run_times": {"this_property": ["r²SCAN+rVV10 single point, 12 runs (6 atoms, spin-polarised): from 12 s (135 k-points, cell with vacuum) to 85 s (1,485 k-points) on 16 vCPUs, summing to 10 min.", "r²SCAN+rVV10 relaxation in a fixed cell, 4 runs (6 atoms, 135 k-points, spin-polarised, cell with vacuum): from 13 s to 22 s (both of those: 5 steps) on 16 vCPUs, summing to 65 s.", "r²SCAN+rVV10 single point with band energies (6 atoms, 135 k-points, bands at 176 k-points, spin-polarised, cell with vacuum): 24 s on 16 vCPUs (AMD EPYC).", "Together these used 3.2 vCPU-hours."]}}